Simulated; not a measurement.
{"formula": "MoCuP2", "space_group": "P6_3/mmc", "property": "Bader charges", "method": {"name": "r²SCAN, with Bader's analysis of the density", "program": "our DFT code", "known_error": "In our tests on over 100 crystals, our DFT code's and VASP's mean charges of an element differed by 0.01 e in the median, and by about 0.3 e at most, in perchlorates, where our DFT code's match a calculation with all the electrons."}, "notes": ["A Bader charge is not an oxidation state: in a salt it's usually smaller, and in an alloy it also counts how the atoms share the space.", "Our own script averages the atoms' charges, and gives any maximum of the density on a bond between two like atoms of a non-metal or metalloid to those atoms.", "Electrons between the atoms, as in an electride, count as an atom's unless the density has a maximum there."], "values": {"mean_charges_e": {"Mo": 0.94, "Cu": 0.38, "P": -0.66}, "mean_basin_volumes_Å3": {"Mo": 13.7, "Cu": 10.6, "P": 16.7}}, "structure": {"cell": {"a": 3.43, "c": 11.326}, "sites": [["Mo", "2b", 0, 0, 0.25], ["Cu", "2a", 0, 0, 0], ["P", "4f", "1/3", "2/3", 0.1222]], "relaxed_in": "r²SCAN", "starting_structure": "a calculated one from the Alexandria database"}, "ground_state": {"method": "r²SCAN", "program": "our DFT code", "energy_above_hull_meV_per_atom": 91, "magnetic_order": "none"}, "run_times": {"this_property": ["Our DFT code, r²SCAN single point with Bader charges (8 atoms, 980 k-points): 47 s on 4 vCPUs (Intel Xeon)."]}}